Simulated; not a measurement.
{"formula": "NaEuB12", "space_group": "Fm-3m", "property": "orbital make-up of the electronic states", "method": {"name": "r²SCAN, with Löwdin's projections of the states", "program": "our DFT code", "known_error": "In our tests on 61 crystals, our DFT code and VASP agreed within 0.05 eV on a centre and 1 point on a share nine times in ten, but another choice of orbitals often changes a share by 10 to 60% of itself, and typically moves a centre by 0.1 eV, or by 0.3 for an early metal's d and 0.7 for a metal's p."}, "notes": ["Our DFT code projects the states on free atoms' orbitals, made orthogonal by Löwdin's method, and our own script averages over energy, so counts and shares are approximate.", "A shell's centre is the mean energy of the middle 80% of its filled states, over all its element's atoms, and its marks are the means around their 10% and 90% points. Its count includes its share of the bonds, so a formally empty shell has one too.", "Energies are from the Fermi level, and states are counted down to −12 eV, or −17 for Eu 5d and B 2p. A shell may have gaps between its marks, so its centre is a mean and needn't be a level. Weight in a distant band can pull a mark far out, and the centre too.", "Densities of states are of both spins, and are converged to about 5%, except beside narrow peaks and in dips. Those at the Fermi level are averaged over about 0.1 eV, so beside a steep edge they take in its tail.", "The rest of the states lies in shells that aren't named, such as most elements' outer s, or in no orbital, as between the atoms. Most metals' empty p shells aren't projected on, so their neighbours' counts and shares take in part of that weight.", "The d shell of Eu is wide enough to take in part of the neighbours' states, so its weight in the filled states and at the Fermi level can be too high.", "These states are calculated without spin–orbit coupling, which would split Eu 4f.", "The remaining notes are on the crystal's structure and ground state.", "r²SCAN puts Eu's filled 4f levels too high, which narrows the gap of a compound of divalent Eu or closes it, and its volume can be 5% too small. It also binds trivalent Eu too weakly, by about 0.6 eV for each Eu atom beyond its usual error, in our test against measurement.", "r²SCAN can choose the wrong magnetic order in a metal."], "values": {"filled_shells": {"Eu 5d": {"electrons_per_atom": 1.3, "centre_eV": -4.73, "lower_mark_eV": -10.2, "upper_mark_eV": -1.5}, "Eu 4f": {"electrons_per_atom": 6.6, "centre_eV": -0.67, "lower_mark_eV": -1.0, "upper_mark_eV": -0.4}, "B 2p": {"electrons_per_atom": 2.4, "centre_eV": -4.06, "lower_mark_eV": -10.2, "upper_mark_eV": -1.1}}, "states_at_the_fermi_level_per_eV_per_atom": 0.13, "mean_states_per_eV_per_atom_in_ranges_from_the_fermi_level": {"−1.5 to 0 eV": 0.58, "−0.3 to 0 eV": 0.16, "0 to 0.3 eV": 0.18, "0 to 1.5 eV": 0.061}, "shares_at_the_fermi_level_percent": {"Eu 4f": 54, "B 2p": 43, "Eu 5d": 1, "the rest": 2}, "states_at_the_fermi_level_per_eV_per_atom_of_its_element": {"Eu 5d": 0.02, "Eu 4f": 0.95, "B 2p": 0.063}}, "structure": {"cell": {"a": 8.293}, "sites": [["Na", "4a", 0, 0, 0], ["Eu", "4b", 0.5, 0.5, 0.5], ["B", "48g", 0.1003, 0.25, 0.25]], "relaxed_in": "r²SCAN", "starting_structure": "a calculated one, made by putting other elements into a structure from the Materials Project or the Crystallography Open Database and relaxing it with the learned potential PET-OMat"}, "ground_state": {"method": "r²SCAN", "program": "our DFT code", "energy_above_hull_meV_per_atom": 0, "magnetic_order": "antiferromagnetic"}, "notes_on_the_results": {"notes": ["Within 1.5 eV of the Fermi level the density of states, per eV and atom and averaged over about 0.1 eV, is highest (1.21) at −0.55 eV. It stays above half of that from −0.93 to −0.43 eV. Within 1.5 eV of the Fermi level it is lowest (0.008) at +0.75 eV."]}, "run_times": {"this_property": ["Our DFT code, r²SCAN single point with density of states (28 atoms, 7×7×7 k-mesh, 13×13×13 k-mesh for the density of states, spin-polarised): 3.5 min on 16 vCPUs (Intel Xeon)."]}}